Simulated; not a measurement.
{"formula": "Ti5Rh6In", "space_group": "P2/m", "property": "magnetic ground state among collinear orders", "method": {"name": "r²SCAN", "program": "dft", "known_error": "On metals with no moment on V to Ni or in an f shell in our tests, it told rightly whether a magnet has a net moment or is an antiferromagnet in 4 of 7, gave moments to 7 of 18 that have no magnetic order, and made weak magnets' moments several times too large. Its competing phases and elements may have used any of our builds. Put on one zero, their energies agreed within 0.13 meV per atom in nine of ten, but about one magnetic run in fifty ended in another state."}, "notes": ["The moments are spins alone, and a site's is that within a sphere whose radius is about 0.4 of its atom's shortest bond.", "A label such as Ti1 counts that element's sites, in the structure's order.", "r²SCAN can give a metal moments that are too large, or that the real one lacks, and can choose the wrong order."], "caution": "Some of these results are doubtful; see the notes after them.", "values": {"magnetic_order": "antiferromagnetic", "kind_of_order_is_decided_in_this_method": true, "net_moment_μB_per_formula_unit": 0.0, "site_moments_μB": {"Ti1": [0.45, -0.45], "Ti2": [0.16, -0.16]}, "list_of_orders": [{"order": "the ground state's order (spins opposed in all of the Ti2–Ti2 pairs at 3.17 Å, all at 3.33 Å and none of the Ti1–Ti1 pairs at 5.96 Å)", "energy_meV_per_magnetic_atom": -5.1}, {"order": "spins opposed in all of the Ti2–Ti2 pairs at 3.17 Å, all at 3.33 Å and all of the Ti1–Ti1 pairs at 5.96 Å", "energy_meV_per_magnetic_atom": -3.7}, {"order": "spins opposed in all of the Ti2–Ti2 pairs at 3.17 Å, none at 3.33 Å and all of the Ti1–Ti1 pairs at 5.96 Å", "energy_meV_per_magnetic_atom": -1.5}, {"order": "parallel spins", "energy_meV_per_magnetic_atom": 0}]}, "structure": {"cell": {"a": 4.517, "b": 5.956, "c": 6.824, "beta": 100.81}, "sites": [["Ti", "1a", 0, 0, 0], ["Ti", "2m", 0.3121, 0, 0.6739], ["Ti", "2n", 0.3181, 0.5, 0.6727], ["Rh", "2j", 0.5, 0.2415, 0], ["Rh", "4o", 0.2002, 0.249, 0.3533], ["In", "1b", 0, 0.5, 0]], "relaxed_in": "r²SCAN", "starting_structure": "a calculated one from the Alexandria database"}, "ground_state": {"method": "r²SCAN", "program": "dft", "energy_above_hull_meV_per_atom": 14}, "notes_on_the_results": {"notes": ["By their coarse meshes of k-points, the list's energies can be several meV off.", "Spins are parallel out to 5.96 Å, and opposed in all of the Ti1–Ti1 pairs at 6.82 Å and in all at 7.44 Å. That leaves out the Ti atoms with smaller moments. The spins form alternating (001) layers, 6.7 Å apart.", "This is the lowest state found from nine collinear starts. The list's distances and energies, per magnetic atom, are from rougher runs with fewer k-points, on the structure relaxed from parallel spins. With the full k-points, and relaxed only where that promised a gain, this state lies 4.3 meV per magnetic atom below parallel spins. Relaxing this order promised next to no gain, so its structure is the one to which the parallel start relaxed. The list leaves out further states, from +0.7 up. The atoms that count as magnetic here are 1/5 of the Ti."]}}